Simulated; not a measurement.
{"formula": "CuNiTeO6", "space_group": "P4_2nm", "property": "refractive index and optical absorption", "method": {"name": "r²SCAN+U by independent particles, moved to HSE06's gap, without excitons, local fields, phonons or spin–orbit coupling", "program": "dft", "known_error": "We have no test on magnets, and in our tests on 54 other crystals with direct gaps over 1.2 eV, it missed the refractive index measured below the gap by 3% on average."}, "notes": ["HSE06 can hold up moments and open a false gap in a compound that is really a metal, as many with one d electron or a mixed valence are.", "The onsets share the error of HSE06's gap. In our tests on 44 magnetic insulators of 3d metals, HSE06 missed the measured gap, mostly an edge of absorption, by 0.7 eV on average, and was usually too wide.", "The remaining notes are on the crystal's structure and ground state.", "r²SCAN binds monovalent Cu in oxides too weakly against divalent Cu and the metal, by about 0.1 eV for each Cu atom in our test against measurement. So it makes Cu₂O unstable against CuO and Cu, though the real one is stable.", "r²SCAN+U can choose the wrong magnetic order, or give one to a crystal that really has none."], "caution": "Some of these results are doubtful; see the notes after them.", "structure": {"cell": {"a": 4.536, "c": 8.908}, "sites": [["Cu", "2a", 0, 0, 0], ["Ni", "2a", 0, 0, 0.3337], ["Te", "2a", 0, 0, 0.6693], ["O", "4c", 0.1929, 0.1929, 0.8329], ["O", "4c", 0.1912, 0.1912, 0.5002], ["O", "4c", 0.1953, 0.1953, 0.1695]], "relaxed_in": "r²SCAN+U (U = 2.4 eV on Ni)", "starting_structure": "a calculated one from the Alexandria database"}, "values": {"refractive_index_at_long_wavelengths": 3.12, "electronic_permittivity": 9.71, "refractive_index_at_589_nm": 4.55, "refractive_index_at_589_nm_by_polarisation": {"across c": 4.36, "along c": 5.04}, "birefringence_at_long_wavelengths": 0.337, "birefringence_at_589_nm": 0.675, "abbe_number": null, "onset_of_direct_absorption_at_1_per_μm_eV": 1.5, "onset_above_band_gap_eV": 0.02, "onset_of_direct_absorption_at_10_per_μm_eV": 1.95, "direct_absorption_at_589_nm_per_μm": 41, "efficiency_of_an_ideal_solar_cell_0.5_μm_thick_by_direct_absorption_percent": 31.3}, "ground_state": {"method": "r²SCAN+U", "program": "dft", "energy_above_hull_meV_per_atom": 66, "magnetic_order": "antiferromagnetic"}, "notes_on_the_results": {"notes": ["Every transition is moved up by 1.20 eV, which makes the least direct gap 1.50 eV, as in HSE06. That is also its band gap, to within 0.02 eV.", "The transition across r²SCAN+U's least direct gap is weak: its Kane energy 2|p|²/m is 0.04 eV, as a mean over polarisations (0.05 across c and 0.01 along c). No transition at that point up to 3.0 eV higher has a mean Kane energy of 1 eV.", "The polarisations' onsets lie close together: their spread, from where one reaches 1 per μm to where all do, is 0.02 eV.", "Up to 9 eV, the mean ε₂, smoothed, has peaks of 18 at 2.2 eV, 14 at 2.7 eV and 4.6 at 5.3 eV.", "Light of 589 nm lies above the direct gap, so the index there is the real part of a complex one, which we haven't tested and which can change fast with the wavelength. The mean index doesn't rise from 656 nm to 486, where it is 4.37 and 3.31, so it has no Abbe number.", "Sunlight (AM1.5G) offers 29.4 mA/cm² above the band gap of 1.49 eV, of which a film 500 nm thick on a mirror, with no reflection at its front, absorbs 28.6. With only the radiative loss of a perfect absorber with that gap, a film's efficiency would be 31.3%. That is as uncertain as the absorption near the edge.", "The shift exceeds the gap that it corrects, so the strength of the absorption near the edge is uncertain. Where that absorption is strong, the index is uncertain too, even at long wavelengths. In a magnet one shift for all transitions is crude, and those within an ion's own shell, which colour many such crystals, are missing. If p, d or f levels of Te form a band edge, spin–orbit coupling mixes them, which can brighten a weak or forbidden transition, though not one that parity forbids.", "The remaining notes are on the crystal's structure and ground state.", "The ground state's band edges weren't searched for again with spin–orbit coupling, so its gap with that may be too wide.", "The crystal has moments on Cu, which has no U, and in our tests on such compounds so narrow a gap in r²SCAN+U was typically a seventh of HSE06's."]}, "run_times": {"this_property": ["HSE06 single point with band energies (36 atoms, 32 k-points, bands at 3 k-points, spin-polarised): 2.3 min on 32 vCPUs (AMD EPYC).", "r²SCAN+U single point with independent-particle optics, 2 runs (36 atoms, 243 k-points, spin-polarised): 98 s (1 k-point for the optics, 61 empty bands) and 42 min (109 empty bands) on 16 vCPUs (AMD EPYC).", "Together these used 13 vCPU-hours."]}}